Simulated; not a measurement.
{"series": "Loss of a proton from M(IV) with 2 × catecholate, at a net charge of 0", "what_changes": "the element M", "about": "These values are gathered from the members' own records, and the series may have further members that aren't given here. A pair of members is compared in the methods that have both. The methods disagree on it if two put it in opposite orders, each by more than any stated margin, and it's otherwise too close to tell if one is within that margin. Signs are counted likewise. A percentage is null where the mean size is within the margin. Agreement between methods doesn't show that they're right.", "quantities": [{"quantity": "pKa, with 12 outer waters", "methods_and_checks": ["Single points in def2-TZVPD and SMD water, with any CCSD(T) in a local approximation (DLPNO) and near its basis limit, on B3LYP-D4's structures and vibrations of the lowest forms that a learned potential proposed, at 25 °C. Any CCSD(T) has ωB97M-V's outer waters. All methods share their arrangements, which scatter by about 6 kJ/mol a solute, so small differences between members may be chance. Against 183 pKa values of complexes and oxoacids that were measured, or follow from measured constants, ωB97M-V's values with 12 outer waters were 1.6 powers of ten off on average (26% of their mean size), with a mean error of −0.3. The other methods' average misses were: PBE0-D3(BJ) 2.2, r²SCAN-D4 2.6, CCSD(T) 2.1 (on 81). Between like-charged cases that differ only in the ion or the ligand, the 1548 changes were off by 55% of their measured mean size, and 90% of the 1221 of a power of ten or more had the right sign. Within one oxidation state, the 563 changes were off by 80% of their measured mean size, and 85% of the 362 of a power of ten or more had the right sign. The check of ωB97M-V, whose marks were 2 powers of ten, 50% and 85%, was missed. "], "members": [{"member": "Si", "note": "[Si(C₆H₅O₂)₂(OH)₂] ⇌ [Si(C₆H₄O₂)₂(OH)]⁻ + H₂O + H⁺.", "ωB97M-V": -1.4, "PBE0-D3(BJ)": -2.9, "r²SCAN-D4": -3.1}, {"member": "Ti", "note": "[Ti(C₆H₄O₂)₂(H₂O)₂] ⇌ [Ti(C₆H₄O₂)₂(OH)(H₂O)]⁻ + H⁺.", "ωB97M-V": 1.8, "PBE0-D3(BJ)": 1.2, "r²SCAN-D4": 1.0}, {"member": "Ge", "note": "[Ge(C₆H₄O₂)₂(H₂O)₂] ⇌ [Ge(C₆H₄O₂)₂(OH)(H₂O)]⁻ + H⁺.", "ωB97M-V": 1.3, "PBE0-D3(BJ)": 1.1, "r²SCAN-D4": 0.3}, {"member": "Hf", "note": "[Hf(C₆H₄O₂)₂(H₂O)₃] ⇌ [Hf(C₆H₄O₂)₂(OH)(H₂O)₂]⁻ + H⁺.", "ωB97M-V": 4.9, "PBE0-D3(BJ)": 4.9, "r²SCAN-D4": 3.9}], "agreement": {"margin": 0.5, "all methods": {"on_each_member's_sign": {"agree": 3, "disagree": 0, "too_close_to_tell": 1}, "on_each_pair's_order": {"agree": 5, "disagree": 0, "too_close_to_tell": 1}}, "PBE0-D3(BJ) against ωB97M-V": {"on_each_member's_sign": {"agree": 4, "disagree": 0}, "on_each_pair's_order": {"agree": 5, "disagree": 0, "too_close_to_tell": 1}, "mean_difference": -0.575, "mean_absolute_difference_as_percent_of_the_mean_size": 24.5, "mean_absolute_difference_in_changes_between_members_as_percent_of_their_mean_size": 25.3}, "r²SCAN-D4 against ωB97M-V": {"on_each_member's_sign": {"agree": 3, "disagree": 0, "too_close_to_tell": 1}, "on_each_pair's_order": {"agree": 5, "disagree": 0, "too_close_to_tell": 1}, "mean_difference": -1.13, "mean_absolute_difference_as_percent_of_the_mean_size": 47.9, "mean_absolute_difference_in_changes_between_members_as_percent_of_their_mean_size": 13.9}}}, {"quantity": "pKa, with no outer waters", "methods_and_checks": ["Single points in def2-TZVPD and SMD water, with any CCSD(T) in a local approximation (DLPNO) and near its basis limit, on B3LYP-D4's structures and vibrations of the lowest forms that a learned potential proposed, at 25 °C. Each species' form was chosen by ωB97M-V, allowing for outer waters, and so needn't be its lowest without them, or in another method. Against 184 pKa values of complexes and oxoacids that were measured, or follow from measured constants, ωB97M-V's values with no outer waters were 3.7 powers of ten off on average (61% of their mean size), with a mean error of −1.6. The other methods' average misses were: PBE0-D3(BJ) 3.7, r²SCAN-D4 3.6, LC-ωPBE-D3(BJ) 3.8, CCSD(T) 4.3 (on 98). Between like-charged cases that differ only in the ion or the ligand, the 1583 changes were off by 91% of their measured mean size, and 87% of the 1256 of a power of ten or more had the right sign. Within one oxidation state, the 564 changes were off by 118% of their measured mean size, and 85% of the 363 of a power of ten or more had the right sign. The check of ωB97M-V, whose marks were 2 powers of ten, 50% and 85%, was missed. "], "members": [{"member": "Si", "note": "[Si(C₆H₅O₂)₂(OH)₂] ⇌ [Si(C₆H₄O₂)₂(OH)]⁻ + H₂O + H⁺.", "ωB97M-V": -3.6, "PBE0-D3(BJ)": -2.2, "r²SCAN-D4": -2.9, "LC-ωPBE-D3(BJ)": -1.5}, {"member": "Ti", "note": "[Ti(C₆H₄O₂)₂(H₂O)₂] ⇌ [Ti(C₆H₄O₂)₂(OH)(H₂O)]⁻ + H⁺.", "ωB97M-V": -0.5, "PBE0-D3(BJ)": 2.4, "r²SCAN-D4": 1.1, "LC-ωPBE-D3(BJ)": 2.3}, {"member": "Ge", "note": "[Ge(C₆H₄O₂)₂(H₂O)₂] ⇌ [Ge(C₆H₄O₂)₂(OH)(H₂O)]⁻ + H⁺.", "ωB97M-V": -2.8, "PBE0-D3(BJ)": -0.4, "r²SCAN-D4": -1.8, "LC-ωPBE-D3(BJ)": -0.1}, {"member": "Hf", "note": "[Hf(C₆H₄O₂)₂(H₂O)₃] ⇌ [Hf(C₆H₄O₂)₂(OH)(H₂O)₂]⁻ + H⁺.", "ωB97M-V": 2.0, "PBE0-D3(BJ)": 4.5, "r²SCAN-D4": 3.2, "LC-ωPBE-D3(BJ)": 4.7}], "agreement": {"margin": 0.5, "all methods": {"on_each_member's_sign": {"agree": 2, "disagree": 0, "too_close_to_tell": 2}, "on_each_pair's_order": {"agree": 6, "disagree": 0}}, "PBE0-D3(BJ) against ωB97M-V": {"on_each_member's_sign": {"agree": 2, "disagree": 0, "too_close_to_tell": 2}, "on_each_pair's_order": {"agree": 6, "disagree": 0}, "mean_difference": 2.3, "mean_absolute_difference_as_percent_of_the_mean_size": 103.4, "mean_absolute_difference_in_changes_between_members_as_percent_of_their_mean_size": 24.1}, "r²SCAN-D4 against ωB97M-V": {"on_each_member's_sign": {"agree": 3, "disagree": 0, "too_close_to_tell": 1}, "on_each_pair's_order": {"agree": 6, "disagree": 0}, "mean_difference": 1.12, "mean_absolute_difference_as_percent_of_the_mean_size": 50.6, "mean_absolute_difference_in_changes_between_members_as_percent_of_their_mean_size": 15.2}, "LC-ωPBE-D3(BJ) against ωB97M-V": {"on_each_member's_sign": {"agree": 2, "disagree": 0, "too_close_to_tell": 2}, "on_each_pair's_order": {"agree": 6, "disagree": 0}, "mean_difference": 2.58, "mean_absolute_difference_as_percent_of_the_mean_size": 115.7, "mean_absolute_difference_in_changes_between_members_as_percent_of_their_mean_size": 11.0}}}]}